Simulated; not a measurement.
{"material": "amorphous Ge₄₄S₃₁Te₁₈Se₇", "family": "infrared chalcogenide glasses", "design": {"base": "Ge", "second": "Te", "second_percent": 18, "third": "Se", "third_percent": 7, "fourth": "S", "fourth_percent": 31}, "nominal_atomic_percent": {"Ge": 44.0, "S": 31.0, "Se": 7.0, "Te": 18.0}, "method": "One cell of this glass, which learned potentials quenched from the melt and DFT then relaxed. One cell's values scatter about the glass's. The melts were cooled under a load, which was chosen to bring six trial glasses near their measured densities. So fast a quench leaves more disorder than a real glass has, and the composition may really crystallise or unmix. VASP then calculated the cells in r²SCAN+rVV10 at one k-point, without spin. A cell counts as relaxed if no force is over 0.15 eV/Å. A learned potential proposes how the ions follow a strain or a field, and directions in which it slides are pinned. That can leave one cell's modulus a fifth too high. The moduli are Voigt's averages, an upper bound. Neighbours are counted within 0.4 Å of the sum of their covalent radii but not across four-membered rings, and their means are over the atoms. The mean bond length averages each kind of bond's median. The formation energy is from the elements' crystals and molecules, whose runs had their own cutoff and k-meshes, with no correction. The electrons' responses are plain r²SCAN's. The spectrum is of independent electrons on a finer mesh, with the empty bands raised by HSE06's shift. Tauc's line is fitted where α is 100,000 to 400,000 per cm. The index is at 1550 nm, from that spectrum alone. The index leaves out the defects' absorption, below the Tauc gap or under 0.25 eV in r²SCAN. A nearly gapless cell's index can be a fifth from the others'.", "check_against_measurements": {"summary": "Against measurements on chalcogenide films and glasses, this method's mean error, and its root-mean-square error in a change, were: density 3% low and 4% (32 cases, and 1 with no value); Young's modulus 14% low and 20% (32 cases); index 7% high and 11% (18 cases); dielectric constant κ 4% high and 24% (8 cases, and 2 with no value); Tauc gap 22% low and 29% (27 cases). Over amorphous materials of all sorts, they were 1% high and 2% for 50 bond lengths, and 1% high and 13% for 53 coordination numbers. Between like materials the Tauc gap did no better than predicting no change. There were too few cases to judge dielectric constant κ. No formation energy or thermal conductivity was compared.", "properties": {"density": {"bar": "met", "least_change_taken_as_resolved": "10%"}, "Young's modulus": {"bar": "missed, with an error in a change of 20%, against a bar of 13% and 44% for predicting no change", "least_change_taken_as_resolved": "22%"}, "refractive index": {"bar": "missed, with an error in a change of 11%, against a bar of 3.5% and 22% for predicting no change", "least_change_taken_as_resolved": "13%"}, "mean bond length": {"bar": "missed, with an error in a change of 2.7% among films, against a bar of 2% and 22% for predicting no change", "least_change_taken_as_resolved": "4%"}, "mean coordination number": {"bar": "missed, with an error in a change of 13% (15% among films), against a bar of 10% and 69% for predicting no change", "least_change_taken_as_resolved": "17%"}}, "failed": {"Tauc gap, between like materials": "an error in a change of 29%, against a bar of 9% and 24% for predicting no change"}}, "atoms_in_the_cell": {"Ge": 44, "S": 31, "Se": 7, "Te": 18}, "density_g_per_cm3": 4.36, "youngs_modulus_gpa": 27.731, "mean_coordination": 2.88, "mean_bond_length_angstrom": 2.466, "formation_energy_ev_per_atom": -0.12, "bulk_modulus_gpa": 20.669, "shear_modulus_gpa": 10.863, "failures": [], "structure_from_the_learned_potential": {"cubic_cell_side_angstrom": 13.936, "positions_angstrom": {"Ge": [[9.231, 2.099, 6.215], [13.9, 1.285, 9.513], [12.736, 5.886, 12.575], [10.039, 0.795, 10.018], [4.381, 0.041, 1.548], [4.074, 9.791, 13.355], [9.363, 10.491, 13.907], [11.555, 5.157, 9.331], [0.865, 13.113, 1.25], [6.602, 10.641, 5.587], [1.02, 1.402, 2.213], [1.809, 4.298, 7.301], [6.912, 13.916, 13.074], [9.606, 7.741, 2.358], [13.343, 4.942, 1.804], [12.553, 8.854, 1.267], [0.575, 9.442, 6.898], [8.251, 12.455, 5.503], [6.137, 5.455, 13.745], [7.223, 7.59, 7.539], [8.656, 11.011, 8.818], [9.561, 2.586, 3.76], [12.01, 3.372, 7.515], [12.889, 13.303, 4.703], [9.535, 4.977, 12.928], [3.731, 7.721, 2.417], [0.88, 11.379, 11.292], [4.562, 11.489, 9.88], [10.169, 5.255, 5.576], [3.331, 0.759, 10.456], [4.219, 5.354, 5.139], [1.274, 10.966, 4.105], [3.258, 3.228, 0.774], [1.962, 7.79, 12.235], [8.535, 13.324, 3.156], [5.357, 9.788, 2.46], [11.357, 1.678, 2.146], [10.7, 12.481, 12.904], [1.595, 7.421, 5.885], [5.408, 4.566, 8.36], [9.315, 7.272, 13.75], [11.092, 7.423, 8.203], [5.278, 1.877, 11.732], [1.773, 12.959, 7.412]], "S": [[0.277, 2.511, 7.513], [11.826, 7.006, 2.464], [3.201, 4.284, 8.984], [10.485, 9.945, 1.974], [13.266, 1.608, 3.714], [13.524, 11.934, 2.698], [13.839, 13.159, 8.664], [0.485, 6.068, 7.31], [3.011, 12.587, 11.401], [3.442, 1.158, 13.657], [5.897, 6.55, 9.179], [5.891, 4.357, 6.184], [3.777, 7.273, 6.257], [10.721, 13.422, 2.669], [9.077, 4.832, 3.686], [9.089, 4.177, 7.23], [0.79, 2.995, 0.698], [11.094, 1.298, 7.25], [2.849, 12.177, 1.437], [0.473, 6.183, 0.045], [13.462, 5.386, 10.522], [10.525, 7.418, 5.999], [13.276, 10.33, 5.324], [12.113, 4.199, 5.416], [1.443, 1.862, 11.003], [12.069, 1.957, 10.503], [3.652, 7.493, 0.056], [7.821, 3.802, 13.644], [2.447, 3.936, 5.24], [1.402, 13.269, 5.216], [6.37, 9.916, 7.713]], "Se": [[7.572, 1.541, 2.893], [11.669, 4.046, 13.652], [3.175, 1.59, 3.141], [3.492, 0.523, 8.024], [1.438, 9.965, 13.324], [9.559, 4.581, 10.515], [2.45, 10.708, 7.706]], "Te": [[4.288, 4.357, 12.145], [7.287, 0.513, 6.927], [6.673, 2.598, 9.43], [11.461, 8.212, 12.528], [7.069, 7.703, 12.597], [10.284, 11.345, 6.572], [9.046, 8.337, 9.535], [4.542, 11.524, 4.324], [1.198, 7.299, 3.293], [12.986, 9.064, 8.934], [6.917, 11.869, 11.341], [4.141, 8.941, 10.752], [5.129, 5.478, 2.68], [7.436, 11.913, 1.215], [9.506, 0.903, 12.931], [7.097, 8.568, 4.126], [10.981, 12.134, 10.315], [13.413, 13.229, 12.947]]}}, "structure_relaxed_by_dft": {"cubic_cell_side_angstrom": 13.892, "positions_angstrom": {"Ge": [[9.157, 2.178, 6.215], [13.851, 1.283, 9.461], [12.666, 5.782, 12.643], [10.061, 0.506, 9.94], [4.491, 13.788, 1.646], [3.897, 9.919, 13.139], [9.476, 10.439, 0.132], [11.547, 5.07, 9.336], [0.96, 13.145, 1.343], [6.653, 10.649, 5.551], [1.233, 1.436, 2.413], [1.804, 4.249, 7.214], [7.022, 13.682, 12.718], [9.463, 7.583, 2.332], [13.516, 5.069, 2.082], [12.498, 8.792, 1.467], [0.395, 9.363, 6.849], [8.259, 12.53, 5.485], [6.048, 5.526, 13.57], [7.273, 7.405, 7.52], [8.515, 10.681, 8.815], [9.534, 2.635, 3.769], [12.007, 3.381, 7.45], [12.79, 13.235, 4.645], [9.459, 5.067, 12.845], [3.737, 7.743, 2.267], [0.664, 11.444, 11.281], [4.274, 11.327, 9.554], [10.116, 5.304, 5.55], [3.384, 0.728, 10.387], [4.148, 5.535, 4.95], [1.214, 10.859, 4.107], [3.545, 3.116, 0.842], [1.735, 7.826, 12.205], [8.585, 13.298, 3.084], [5.381, 9.818, 2.458], [11.433, 1.833, 2.216], [10.856, 12.48, 13.121], [1.511, 7.353, 5.964], [5.373, 4.509, 8.167], [9.235, 7.405, 13.66], [11.102, 7.319, 8.229], [5.294, 1.881, 11.747], [1.727, 12.884, 7.376]], "S": [[0.267, 2.459, 7.444], [11.705, 6.895, 2.518], [3.232, 4.084, 8.862], [10.397, 9.851, 2.173], [13.314, 1.605, 3.818], [13.476, 11.914, 2.677], [13.757, 13.107, 8.619], [0.47, 6.003, 7.447], [2.993, 12.484, 11.223], [3.574, 1.022, 13.647], [5.928, 6.436, 9.123], [5.856, 4.449, 6.013], [3.663, 7.267, 6.446], [10.74, 13.49, 2.45], [8.978, 4.879, 3.683], [9.039, 4.252, 7.235], [1.108, 3.129, 0.99], [11.049, 1.339, 7.17], [2.877, 12.059, 1.493], [0.498, 6.121, 0.092], [13.414, 5.244, 10.589], [10.513, 7.454, 6.027], [13.074, 10.239, 5.247], [12.078, 4.27, 5.363], [1.489, 1.854, 10.918], [12.0, 1.835, 10.488], [3.574, 7.617, 13.792], [7.688, 3.901, 13.553], [2.396, 3.976, 5.151], [1.34, 13.142, 5.182], [6.51, 9.887, 7.732]], "Se": [[7.563, 1.549, 2.853], [11.453, 4.018, 13.67], [3.425, 1.459, 3.318], [3.505, 0.447, 7.938], [1.27, 10.035, 13.29], [9.452, 4.654, 10.432], [2.364, 10.604, 7.572]], "Te": [[4.131, 4.371, 12.13], [7.188, 0.611, 6.908], [6.648, 2.599, 9.351], [11.531, 8.174, 12.491], [6.901, 7.846, 12.553], [10.19, 11.47, 6.927], [8.986, 8.175, 9.638], [4.578, 11.572, 4.353], [1.221, 7.136, 3.296], [12.913, 9.05, 8.985], [6.967, 11.918, 10.663], [3.896, 8.866, 10.603], [5.348, 5.627, 2.29], [7.425, 11.899, 1.114], [9.472, 0.892, 12.771], [7.008, 8.504, 4.205], [11.002, 11.853, 10.552], [13.471, 13.454, 13.003]]}}, "run_times": ["melt and quench on a learned NEP in LAMMPS, and an anneal on PET-MAD-S 1.6, 6 runs (100 atoms): 1,079 to 1,252 s each on 4 vCPUs (AMD EPYC).", "r²SCAN+rVV10 relaxation in VASP, 6 runs (100 atoms): 401 to 1,375 s each on 16 vCPUs (AMD EPYC, Intel Xeon).", "r²SCAN response to a field in VASP, 3 runs (100 atoms): 1,821 to 2,339 s each on 16 vCPUs (AMD EPYC).", "r²SCAN+rVV10 force constants in VASP, 3 runs (100 atoms): 517 to 652 s each on 16 vCPUs (AMD EPYC).", "r²SCAN+rVV10 elastic constants in VASP, 6 runs (100 atoms): 611 to 1,864 s each on 16 vCPUs (AMD EPYC, Intel Xeon).", "HSE06 levels in VASP, 4 runs (100 atoms): 171 to 249 s each on 16 vCPUs (AMD EPYC, Intel Xeon).", "r²SCAN optical spectrum in VASP, 4 runs (100 atoms): 502 to 866 s each on 16 vCPUs (AMD EPYC).", "r²SCAN response to a field in VASP, with no result: 100 s on 16 vCPUs (AMD EPYC)."]}